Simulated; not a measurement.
{"formula": "LiCaPO4", "space_group": "P31c", "property": "infrared spectrum", "method": {"name": "r²SCAN, from the harmonic vibrations at Γ and the Born charges", "program": "dft", "known_error": "In our tests of r²SCAN on 200 measured infrared and Raman lines of 41 crystals, half of the frequencies were within 1.6% and nine in ten within 7%, soft ones worst, but no intensity was compared with a measurement."}, "notes": ["By symmetry, the optical modes are 20A1 + 41E, seen in both Raman and infrared spectra; and 21A2, seen in neither.", "Only a few kinds of bond are examined in naming a mode's motion, so it may also stretch others.", "The lines are at their harmonic, transverse frequencies. Stability away from Γ wasn't calculated. Intensities are areas, averaged over directions and for a mole of the formula as it's written. A relative one has the largest as 100, and is null where symmetry forbids the line. Brackets give the direction of the field that is absorbed. Only the main shares of the kinetic energy are given.", "The remaining notes are on the crystal's structure and ground state.", "The gap in r²SCAN is typically 20 to 30% too narrow, by our tests."], "caution": "Some of these results are doubtful; see the notes after them.", "values": {"infrared_active_lines": 61, "strongest_line_cm-1": 981, "its_intensity_km_per_mol": 778, "total_intensity_km_per_mol": 4135, "highest_polar_longitudinal_frequency_cm-1": 1143, "lines": [{"frequency_cm-1": 41, "symmetry": "A1 (∥ c)", "relative_intensity": 5, "raman_active": true, "kinetic_energy": "O 83%, Ca 16%", "motion": "turns PO₄ groups"}, {"frequency_cm-1": 42, "symmetry": "A2", "relative_intensity": null, "raman_active": false, "kinetic_energy": "O 92%", "motion": "turns PO₄ groups"}, {"frequency_cm-1": 83, "symmetry": "E (⊥ c)", "relative_intensity": 4, "raman_active": true, "kinetic_energy": "O 50%, Ca 45%"}, {"frequency_cm-1": 106, "symmetry": "E (⊥ c)", "relative_intensity": 0, "raman_active": true, "kinetic_energy": "O 52%, Ca 26%, P 16%"}, {"frequency_cm-1": 125, "symmetry": "E (⊥ c)", "relative_intensity": 0, "raman_active": true, "kinetic_energy": "O 44%, Ca 41%"}, {"frequency_cm-1": 126, "symmetry": "A1 (∥ c)", "relative_intensity": 0, "raman_active": true, "kinetic_energy": "Ca 69%, O 28%"}, {"frequency_cm-1": 127, "symmetry": "A2", "relative_intensity": null, "raman_active": false, "kinetic_energy": "Ca 86%"}, {"frequency_cm-1": 144, "symmetry": "E (⊥ c)", "relative_intensity": 6, "raman_active": true, "kinetic_energy": "O 43%, Ca 36%, P 21%"}, {"frequency_cm-1": 147, "symmetry": "A2", "relative_intensity": null, "raman_active": false, "kinetic_energy": "O 74%"}, {"frequency_cm-1": 156, "symmetry": "E (⊥ c)", "relative_intensity": 0, "raman_active": true, "kinetic_energy": "O 53%, Ca 30%"}, {"frequency_cm-1": 157, "symmetry": "A1 (∥ c)", "relative_intensity": 1, "raman_active": true, "kinetic_energy": "O 53%, Ca 26%, P 17%"}, {"frequency_cm-1": 162, "symmetry": "A1 (∥ c)", "relative_intensity": 1, "raman_active": true, "kinetic_energy": "O 82%"}, {"frequency_cm-1": 168, "symmetry": "E (⊥ c)", "relative_intensity": 0, "raman_active": true, "kinetic_energy": "O 50%, Ca 32%"}, {"frequency_cm-1": 175, "symmetry": "E (⊥ c)", "relative_intensity": 3, "raman_active": true, "kinetic_energy": "O 59%, Ca 31%"}, {"frequency_cm-1": 185, "symmetry": "A2", "relative_intensity": null, "raman_active": false, "kinetic_energy": "O 61%, Ca 24%"}, {"frequency_cm-1": 190, "symmetry": "E (⊥ c)", "relative_intensity": 3, "raman_active": true, "kinetic_energy": "O 52%, Ca 30%, P 15%"}, {"frequency_cm-1": 199, "symmetry": "E (⊥ c)", "relative_intensity": 12, "raman_active": true, "kinetic_energy": "O 48%, Ca 31%, P 17%"}, {"frequency_cm-1": 200, "symmetry": "A2", "relative_intensity": null, "raman_active": false, "kinetic_energy": "O 69%, P 23%", "motion": "shifts PO₄ groups"}, {"frequency_cm-1": 206, "symmetry": "E (⊥ c)", "relative_intensity": 1, "raman_active": true, "kinetic_energy": "O 50%, Ca 29%, P 18%"}, {"frequency_cm-1": 210, "symmetry": "E (⊥ c)", "relative_intensity": 4, "raman_active": true, "kinetic_energy": "O 64%, Ca 21%"}, {"frequency_cm-1": 213, "symmetry": "A1 (∥ c)", "relative_intensity": 0, "raman_active": true, "kinetic_energy": "Ca 40%, O 36%, P 24%"}, {"frequency_cm-1": 220, "symmetry": "E (⊥ c)", "relative_intensity": 0, "raman_active": true, "kinetic_energy": "O 47%, Ca 41%"}, {"frequency_cm-1": 233, "symmetry": "E (⊥ c)", "relative_intensity": 0, "raman_active": true, "kinetic_energy": "O 61%, Ca 29%"}, {"frequency_cm-1": 237, "symmetry": "A2", "relative_intensity": null, "raman_active": false, "kinetic_energy": "O 55%, P 26%", "motion": "shifts PO₄ groups"}, {"frequency_cm-1": 238, "symmetry": "E (⊥ c)", "relative_intensity": 16, "raman_active": true, "kinetic_energy": "Ca 56%, O 35%"}, {"frequency_cm-1": 254, "symmetry": "E (⊥ c)", "relative_intensity": 0, "raman_active": true, "kinetic_energy": "O 55%, Ca 35%"}, {"frequency_cm-1": 256, "symmetry": "A1 (∥ c)", "relative_intensity": 0, "raman_active": true, "kinetic_energy": "O 85%", "motion": "turns PO₄ groups"}, {"frequency_cm-1": 265, "symmetry": "A2", "relative_intensity": null, "raman_active": false, "kinetic_energy": "O 84%", "motion": "turns PO₄ groups"}, {"frequency_cm-1": 271, "symmetry": "E (⊥ c)", "relative_intensity": 0, "raman_active": true, "kinetic_energy": "O 91%", "motion": "turns PO₄ groups"}, {"frequency_cm-1": 272, "symmetry": "A1 (∥ c)", "relative_intensity": 21, "raman_active": true, "kinetic_energy": "Ca 56%, O 36%"}, {"frequency_cm-1": 286, "symmetry": "E (⊥ c)", "relative_intensity": 8, "raman_active": true, "kinetic_energy": "O 51%, Ca 43%"}, {"frequency_cm-1": 296, "symmetry": "A2", "relative_intensity": null, "raman_active": false, "kinetic_energy": "Ca 66%, O 18%"}, {"frequency_cm-1": 317, "symmetry": "A1 (∥ c)", "relative_intensity": 9, "raman_active": true, "kinetic_energy": "Ca 53%, O 41%"}, {"frequency_cm-1": 320, "symmetry": "A2", "relative_intensity": null, "raman_active": false, "kinetic_energy": "Ca 48%, O 26%, Li 19%"}, {"frequency_cm-1": 355, "symmetry": "E (⊥ c)", "relative_intensity": 0, "raman_active": true, "kinetic_energy": "Li 76%, O 22%"}, {"frequency_cm-1": 362, "symmetry": "A1 (∥ c)", "relative_intensity": 0, "raman_active": true, "kinetic_energy": "Li 83%"}, {"frequency_cm-1": 366, "symmetry": "A2", "relative_intensity": null, "raman_active": false, "kinetic_energy": "Li 68%, Ca 26%"}, {"frequency_cm-1": 382, "symmetry": "E (⊥ c)", "relative_intensity": 7, "raman_active": true, "kinetic_energy": "Li 70%, O 29%"}, {"frequency_cm-1": 394, "symmetry": "E (⊥ c)", "relative_intensity": 5, "raman_active": true, "kinetic_energy": "Li 52%, O 46%"}, {"frequency_cm-1": 405, "symmetry": "E (⊥ c)", "relative_intensity": 17, "raman_active": true, "kinetic_energy": "Li 50%, O 49%"}, {"frequency_cm-1": 421, "symmetry": "E (⊥ c)", "relative_intensity": 6, "raman_active": true, "kinetic_energy": "O 77%, Li 20%", "motion": "bends PO₄ groups"}, {"frequency_cm-1": 427, "symmetry": "A1 (∥ c)", "relative_intensity": 23, "raman_active": true, "kinetic_energy": "Li 77%, O 20%"}, {"frequency_cm-1": 433, "symmetry": "E (⊥ c)", "relative_intensity": 0, "raman_active": true, "kinetic_energy": "O 72%, Li 25%", "motion": "bends PO₄ groups"}, {"frequency_cm-1": 446, "symmetry": "E (⊥ c)", "relative_intensity": 0, "raman_active": true, "kinetic_energy": "O 90%", "motion": "bends PO₄ groups"}, {"frequency_cm-1": 457, "symmetry": "A2", "relative_intensity": null, "raman_active": false, "kinetic_energy": "Li 78%"}, {"frequency_cm-1": 459, "symmetry": "E (⊥ c)", "relative_intensity": 3, "raman_active": true, "kinetic_energy": "O 67%, Li 31%", "motion": "bends PO₄ groups"}, {"frequency_cm-1": 468, "symmetry": "E (⊥ c)", "relative_intensity": 3, "raman_active": true, "kinetic_energy": "O 64%, Li 35%", "motion": "bends PO₄ groups"}, {"frequency_cm-1": 476, "symmetry": "E (⊥ c)", "relative_intensity": 1, "raman_active": true, "kinetic_energy": "O 85%", "motion": "bends PO₄ groups"}, {"frequency_cm-1": 509, "symmetry": "E (⊥ c)", "relative_intensity": 11, "raman_active": true, "kinetic_energy": "Li 55%, O 41%"}, {"frequency_cm-1": 510, "symmetry": "A2", "relative_intensity": null, "raman_active": false, "kinetic_energy": "Li 62%, O 31%"}, {"frequency_cm-1": 523, "symmetry": "E (⊥ c)", "relative_intensity": 3, "raman_active": true, "kinetic_energy": "Li 48%, O 47%"}, {"frequency_cm-1": 540, "symmetry": "A1 (∥ c)", "relative_intensity": 0, "raman_active": true, "kinetic_energy": "Li 77%, O 17%"}, {"frequency_cm-1": 569, "symmetry": "E (⊥ c)", "relative_intensity": 0, "raman_active": true, "kinetic_energy": "O 74%, P 24%", "motion": "bends PO₄ groups"}, {"frequency_cm-1": 572, "symmetry": "E (⊥ c)", "relative_intensity": 29, "raman_active": true, "kinetic_energy": "O 72%, P 25%", "motion": "bends PO₄ groups"}, {"frequency_cm-1": 583, "symmetry": "A1 (∥ c)", "relative_intensity": 12, "raman_active": true, "kinetic_energy": "O 71%, P 27%", "motion": "bends PO₄ groups"}, {"frequency_cm-1": 586, "symmetry": "E (⊥ c)", "relative_intensity": 3, "raman_active": true, "kinetic_energy": "O 76%, P 17%", "motion": "bends PO₄ groups"}, {"frequency_cm-1": 591, "symmetry": "E (⊥ c)", "relative_intensity": 3, "raman_active": true, "kinetic_energy": "O 71%, P 16%", "motion": "bends PO₄ groups"}, {"frequency_cm-1": 592, "symmetry": "A2", "relative_intensity": null, "raman_active": false, "kinetic_energy": "O 70%, P 24%", "motion": "bends PO₄ groups"}, {"frequency_cm-1": 610, "symmetry": "E (⊥ c)", "relative_intensity": 3, "raman_active": true, "kinetic_energy": "O 62%, Li 20%, P 17%", "motion": "bends PO₄ groups"}, {"frequency_cm-1": 613, "symmetry": "E (⊥ c)", "relative_intensity": 0, "raman_active": true, "kinetic_energy": "O 66%, P 17%, Li 17%", "motion": "bends PO₄ groups"}, {"frequency_cm-1": 618, "symmetry": "A1 (∥ c)", "relative_intensity": 6, "raman_active": true, "kinetic_energy": "O 64%, P 19%, Li 16%", "motion": "bends PO₄ groups"}, {"frequency_cm-1": 621, "symmetry": "A2", "relative_intensity": null, "raman_active": false, "kinetic_energy": "O 69%, P 15%, Li 15%", "motion": "bends PO₄ groups"}, {"frequency_cm-1": 627, "symmetry": "A1 (∥ c)", "relative_intensity": 1, "raman_active": true, "kinetic_energy": "O 61%, P 20%, Li 17%", "motion": "bends PO₄ groups"}, {"frequency_cm-1": 658, "symmetry": "A2", "relative_intensity": null, "raman_active": false, "kinetic_energy": "O 60%, Li 29%", "motion": "bends PO₄ groups"}, {"frequency_cm-1": 920, "symmetry": "A1 (∥ c)", "relative_intensity": 0, "raman_active": true, "kinetic_energy": "O 98%", "motion": "stretches P–O symmetrically"}, {"frequency_cm-1": 924, "symmetry": "A2", "relative_intensity": null, "raman_active": false, "kinetic_energy": "O 97%", "motion": "stretches P–O symmetrically"}, {"frequency_cm-1": 949, "symmetry": "A1 (∥ c)", "relative_intensity": 4, "raman_active": true, "kinetic_energy": "O 98%", "motion": "stretches P–O symmetrically"}, {"frequency_cm-1": 951, "symmetry": "A2", "relative_intensity": null, "raman_active": false, "kinetic_energy": "O 98%", "motion": "stretches P–O symmetrically"}, {"frequency_cm-1": 977, "symmetry": "A1 (∥ c)", "relative_intensity": 8, "raman_active": true, "kinetic_energy": "O 93%", "motion": "stretches P–O"}, {"frequency_cm-1": 979, "symmetry": "A2", "relative_intensity": null, "raman_active": false, "kinetic_energy": "O 93%", "motion": "stretches P–O"}, {"frequency_cm-1": 981, "symmetry": "E (⊥ c)", "relative_intensity": 100, "raman_active": true, "kinetic_energy": "O 56%, P 44%", "motion": "stretches P–O antisymmetrically"}, {"frequency_cm-1": 983, "symmetry": "E (⊥ c)", "relative_intensity": 12, "raman_active": true, "kinetic_energy": "O 55%, P 45%", "motion": "stretches P–O antisymmetrically"}, {"frequency_cm-1": 1015, "symmetry": "A1 (∥ c)", "relative_intensity": 42, "raman_active": true, "kinetic_energy": "O 57%, P 43%", "motion": "stretches P–O antisymmetrically"}, {"frequency_cm-1": 1035, "symmetry": "A2", "relative_intensity": null, "raman_active": false, "kinetic_energy": "O 62%, P 38%", "motion": "stretches P–O antisymmetrically"}, {"frequency_cm-1": 1047, "symmetry": "A1 (∥ c)", "relative_intensity": 54, "raman_active": true, "kinetic_energy": "O 62%, P 38%", "motion": "stretches P–O antisymmetrically"}, {"frequency_cm-1": 1055, "symmetry": "E (⊥ c)", "relative_intensity": 3, "raman_active": true, "kinetic_energy": "O 58%, P 42%", "motion": "stretches P–O antisymmetrically"}, {"frequency_cm-1": 1062, "symmetry": "E (⊥ c)", "relative_intensity": 12, "raman_active": true, "kinetic_energy": "O 57%, P 43%", "motion": "stretches P–O antisymmetrically"}, {"frequency_cm-1": 1064, "symmetry": "A2", "relative_intensity": null, "raman_active": false, "kinetic_energy": "O 55%, P 44%", "motion": "stretches P–O antisymmetrically"}, {"frequency_cm-1": 1078, "symmetry": "A1 (∥ c)", "relative_intensity": 0, "raman_active": true, "kinetic_energy": "O 58%, P 42%", "motion": "stretches P–O antisymmetrically"}, {"frequency_cm-1": 1090, "symmetry": "E (⊥ c)", "relative_intensity": 33, "raman_active": true, "kinetic_energy": "O 59%, P 41%", "motion": "stretches P–O antisymmetrically"}, {"frequency_cm-1": 1100, "symmetry": "E (⊥ c)", "relative_intensity": 25, "raman_active": true, "kinetic_energy": "O 58%, P 41%", "motion": "stretches P–O antisymmetrically"}, {"frequency_cm-1": 1142, "symmetry": "A2", "relative_intensity": null, "raman_active": false, "kinetic_energy": "O 57%, P 43%", "motion": "stretches P–O antisymmetrically"}]}, "structure": {"cell": {"a": 7.493, "c": 9.98}, "sites": [["Li", "6c", 0.0415, 0.234, 0], ["Ca", "6c", 0.0157, 0.533, 0.2226], ["P", "2a", 0, 0, 0.245], ["P", "2b", "1/3", "2/3", 0.5002], ["P", "2b", "1/3", "2/3", 0.9287], ["O", "2a", 0, 0, 0.3998], ["O", "2b", "1/3", "2/3", 0.0829], ["O", "2b", "1/3", "2/3", 0.3452], ["O", "6c", 0.1036, 0.8786, 0.1917], ["O", "6c", 0.1646, 0.4589, 0.5543], ["O", "6c", 0.2144, 0.4464, 0.8718]], "relaxed_in": "r²SCAN", "starting_structure": "a measured one from the Crystallography Open Database"}, "ground_state": {"method": "r²SCAN", "program": "dft", "energy_above_hull_meV_per_atom": 4, "magnetic_order": "none"}, "notes_on_the_results": {"notes": ["The Born charges, as means over directions and each element's atoms, are 1.06 for Li, 2.41 for Ca, 3.23 for P and −1.68 for O. A line's dipole needn't follow from the mean Born charges, since their principal values run from −2.65 to −1.23 for O.", "The polar mode at 41 cm⁻¹ is so soft that a small error in the forces would move it far."]}, "run_times": {"this_property": ["r²SCAN DFPT Γ-point phonons, permittivity and Born charges with their ground state (42 atoms, 3×3×3 k-mesh, further k-points of its own for the field's response): 3.9 min on 16 vCPUs (Intel Xeon)."]}}